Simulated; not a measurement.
{"material": "amorphous Ga₁O₁.₂₉N₀.₁₄ on monolayer WS₂", "family": "amorphous insulators on monolayer channels", "design": {"channel": "WS2", "host": "Ga", "guest": null, "share": 0.3, "nitrogen": 0.1}, "what": "one periodic stack of amorphous Ga₁O₁.₂₉N₀.₁₄ and monolayer WS₂, with two interfaces", "formula": "Ga57W12H8N9O76S24", "method": "A stack is periodic, with one perfect trigonal prismatic sheet of 12 formula units between the two faces of a film of the insulator. The film was melted and quenched alone by the learned potential PET-MAD, with every mass set to 25 u, and four hydrogens on each face, which extra anions balance (two H₂O in an oxide). Restraints kept it within 21 Å, the anions apart, and each hydrogen on an anion near its face. That potential, with D3's dispersion, laid the sheet on the film and set the stack's height. Then r²SCAN+rVV10 relaxed its atoms for up to about eight steps at Γ, and r²SCAN at one other k-point lined up the sheet and the film's middle by the potentials at their atoms. The insulator's edges are medians over 6 cells of the glass alone, which PET-MAD quenched and r²SCAN relaxed. They are from PBE0 with 1/ε∞ of exact exchange, in one snapshot of PET-MAD's zero-point and 300 K vibrations. The sheet is cut from the 2H crystal, as r²SCAN+rVV10 relaxes that. Its edges are the free sheet's in HSE06, each moved as spin–orbit coupling moves r²SCAN's. The code is our DFT code, but for the crystal, the spin–orbit shifts and the glass's ε∞, which are VASP's.", "check_against_measurements": {"summary": "This method failed its check, against 20 barriers for holes by photoemission on MoS₂ and WS₂ of one or more layers. A change of insulator was 1.31 eV off (root mean square), where 0.5 was allowed and predicting no change gives 1.28. The values were 1.0 eV off, and the worst, one each of TiO₂ and ZnO, 2.5 eV. Three changes of channel on silica were 0.95 eV off, against 0.57. Six conduction edges by internal photoemission were from 0.4 eV too low to 1.4 eV too high. These figures are from before hydrogen was tethered to the anions in the melt. The channel's gap, which the barrier for electrons subtracts, is unchecked, as are the density, the permittivity and the bonds.", "properties": {}}, "caveats": ["The barriers rest on the dipoles of the film's faces, which the potential and the assumed amount of hydrogen set, and the standard errors leave that out. The potential feels no long-range field, and nothing keeps a film unpolarised. So a stack's barriers are for the film's middle, between faces whose own can differ by 2 eV. An insulator that is grown on a sheet may meet it quite differently, and its screening of the sheet's gap isn't included.", "A stack has a gap if r²SCAN gives it over 0.3 eV at its one k-point. The others are averaged in, and the mean is unsound if they are the majority.", "By our own rule, a cell is partly crystallised if its cations' strongest Bragg peak is over half a perfect crystal's. Glassy ones have 0.15 to 0.4 of it, and some lie between.", "The hybrid's gaps of these glasses can miss those of real films by about 2 eV either way. Silica's is 9.9 eV against a measured 8.9 (Afanas'ev and Stesmans, 2000).", "The quick quench leaves defects in some films, such as molecules of water, or silicon with under four anions."], "this_stack": {"electron_barrier_ev": -0.55, "hole_barrier_ev": 2.746, "r2scan_gap_at_one_k_point_ev": 1.692}, "mean_of_all_stacks": {"electron_barrier_ev": -0.213, "hole_barrier_ev": 2.412, "percent_with_a_gap": 93.75}, "partly_crystallised": false, "strongest_bragg_peak_of_the_cations": 0.211, "closest_pair_across_without_hydrogen": {"atoms": "S–O", "angstrom": 3.03}, "hydrogens_on_no_anion": 0, "oxygens_with_two_or_more_hydrogens": 0, "quench_ps": 15.6, "structure_from_learned_potential": {"lattice_angstrom": [[10.97, 0.0, 0.0], [-5.485, 9.5, 0.0], [0.0, 0.0, 25.207]], "sites_fractional": [["W", 0.1454, 0.6598, 0.0519], ["S", 0.8116, 0.3258, 0.9893], ["S", 0.8139, 0.3287, 0.1126], ["W", 0.3115, 0.9924, 0.0523], ["S", 0.9791, 0.6599, 0.9896], ["S", 0.9781, 0.6588, 0.114], ["W", 0.1457, 0.1591, 0.0514], ["S", 0.8119, 0.8253, 0.9898], ["S", 0.8121, 0.8259, 0.1144], ["W", 0.3122, 0.493, 0.0523], ["S", 0.9784, 0.1588, 0.9893], ["S", 0.9781, 0.1595, 0.1125], ["W", 0.477, 0.8244, 0.0532], ["S", 0.1465, 0.4935, 0.9896], ["S", 0.1446, 0.4928, 0.1134], ["W", 0.4786, 0.3262, 0.0517], ["S", 0.1449, 0.9918, 0.9899], ["S", 0.1447, 0.9935, 0.1141], ["W", 0.6456, 0.6595, 0.0522], ["S", 0.3123, 0.3274, 0.9899], ["S", 0.3117, 0.3259, 0.1137], ["W", 0.8124, 0.9913, 0.0519], ["S", 0.4786, 0.6598, 0.9905], ["S", 0.4787, 0.6589, 0.1148], ["W", 0.6456, 0.1608, 0.052], ["S", 0.3131, 0.8264, 0.9903], ["S", 0.3112, 0.8259, 0.1146], ["W", 0.8121, 0.4936, 0.0513], ["S", 0.4783, 0.1586, 0.9901], ["S", 0.4792, 0.1603, 0.1141], ["W", 0.9784, 0.8258, 0.0521], ["S", 0.6451, 0.493, 0.9896], ["S", 0.6455, 0.4923, 0.1137], ["W", 0.9791, 0.3268, 0.051], ["S", 0.6432, 0.9903, 0.9923], ["S", 0.6463, 0.9943, 0.1137], ["Ga", 0.1816, 0.4847, 0.5526], ["O", 0.1754, 0.2421, 0.418], ["O", 0.6716, 0.5307, 0.4406], ["Ga", 0.6657, 0.0079, 0.5598], ["O", 0.9875, 0.5563, 0.2818], ["O", 0.6931, 0.4071, 0.8076], ["N", 0.7514, 0.8589, 0.6571], ["O", 0.9086, 0.8785, 0.4776], ["O", 0.5403, 0.2166, 0.4578], ["Ga", 0.2439, 0.7165, 0.6925], ["Ga", 0.276, 0.7493, 0.4687], ["Ga", 0.2019, 0.2192, 0.492], ["O", 0.9126, 0.3362, 0.3309], ["Ga", 0.8339, 0.3942, 0.7709], ["Ga", 0.7332, 0.5874, 0.7951], ["Ga", 0.7402, 0.6847, 0.6719], ["Ga", 0.8182, 0.3807, 0.2734], ["Ga", 0.7159, 0.6606, 0.3844], ["Ga", 0.4354, 0.582, 0.3229], ["O", 0.9716, 0.3635, 0.7959], ["Ga", 0.7097, 0.5846, 0.5145], ["N", 0.8657, 0.3947, 0.4738], ["O", 0.193, 0.8358, 0.7241], ["O", 0.1561, 0.657, 0.8301], ["Ga", 0.2841, 0.8654, 0.5836], ["Ga", 0.4723, 0.8053, 0.7812], ["O", 0.9209, 0.1274, 0.7335], ["Ga", 0.0073, 0.2144, 0.8028], ["O", 0.254, 0.1625, 0.8826], ["O", 0.0835, 0.9595, 0.3674], ["O", 0.6427, 0.1664, 0.5608], ["O", 0.1484, 0.1673, 0.3038], ["O", 0.8831, 0.6807, 0.3568], ["Ga", 0.9199, 0.9829, 0.692], ["Ga", 0.2209, 0.1502, 0.3692], ["O", 0.2314, 0.0575, 0.4797], ["Ga", 0.988, 0.9811, 0.3044], ["Ga", 0.534, 0.6665, 0.5923], ["O", 0.6271, 0.0646, 0.6732], ["O", 0.6316, 0.3272, 0.305], ["O", 0.1658, 0.7082, 0.3576], ["O", 0.4707, 0.7717, 0.3288], ["O", 0.4497, 0.3999, 0.8011], ["O", 0.6302, 0.4023, 0.5395], ["O", 0.6319, 0.6277, 0.3185], ["Ga", 0.0842, 0.5096, 0.3385], ["Ga", 0.3051, 0.4222, 0.6377], ["Ga", 0.2923, 0.3138, 0.8408], ["O", 0.7296, 0.7147, 0.8378], ["O", 0.4943, 0.1833, 0.8598], ["O", 0.6247, 0.6874, 0.5259], ["O", 0.4168, 0.4379, 0.2685], ["N", 0.7789, 0.2269, 0.2306], ["Ga", 0.0131, 0.7748, 0.7463], ["O", 0.1536, 0.6238, 0.5228], ["Ga", 0.2086, 0.0774, 0.6085], ["Ga", 0.0611, 0.7859, 0.3848], ["O", 0.8412, 0.3117, 0.7004], ["N", 0.3911, 0.1293, 0.7425], ["O", 0.1021, 0.1074, 0.5573], ["O", 0.672, 0.1814, 0.7815], ["Ga", 0.3898, 0.0424, 0.4666], ["Ga", 0.8305, 0.1551, 0.3546], ["Ga", 0.4924, 0.3621, 0.4292], ["O", 0.3655, 0.9885, 0.3085], ["O", 0.1131, 0.3087, 0.2118], ["Ga", 0.7461, 0.1126, 0.7336], ["Ga", 0.3535, 0.8445, 0.3467], ["O", 0.3518, 0.2803, 0.6121], ["Ga", 0.1029, 0.0307, 0.8444], ["O", 0.8314, 0.0028, 0.3156], ["Ga", 0.0648, 0.8975, 0.5058], ["Ga", 0.6356, 0.9236, 0.2974], ["N", 0.4184, 0.9062, 0.8238], ["O", 0.8963, 0.651, 0.5401], ["O", 0.667, 0.9141, 0.7682], ["Ga", 0.5789, 0.0722, 0.8433], ["O", 0.6365, 0.072, 0.3377], ["O", 0.1239, 0.4702, 0.4122], ["Ga", 0.1687, 0.5183, 0.7984], ["O", 0.8329, 0.1319, 0.599], ["O", 0.3801, 0.3785, 0.481], ["Ga", 0.014, 0.2129, 0.5743], ["O", 0.6402, 0.5835, 0.7316], ["Ga", 0.9108, 0.6741, 0.278], ["Ga", 0.8279, 0.9714, 0.4485], ["O", 0.4451, 0.6096, 0.6669], ["Ga", 0.7976, 0.8806, 0.8043], ["O", 0.9716, 0.8515, 0.2581], ["Ga", 0.9772, 0.654, 0.6092], ["O", 0.1132, 0.0659, 0.6725], ["Ga", 0.5145, 0.1499, 0.3303], ["O", 0.1692, 0.3752, 0.841], ["Ga", 0.0186, 0.4189, 0.6685], ["O", 0.3752, 0.6539, 0.4594], ["O", 0.2339, 0.4932, 0.3089], ["O", 0.1586, 0.1698, 0.7861], ["O", 0.607, 0.2908, 0.6516], ["O", 0.1195, 0.8805, 0.5742], ["O", 0.4294, 0.8289, 0.7088], ["O", 0.3602, 0.5287, 0.5707], ["O", 0.8997, 0.5956, 0.7678], ["Ga", 0.5961, 0.4674, 0.2777], ["O", 0.5285, 0.8437, 0.5953], ["O", 0.3071, 0.3615, 0.7077], ["O", 0.913, 0.4566, 0.6147], ["O", 0.0849, 0.7567, 0.4575], ["O", 0.3657, 0.9008, 0.4193], ["O", 0.4118, 0.2172, 0.3754], ["O", 0.3795, 0.6118, 0.7828], ["O", 0.76, 0.5308, 0.2413], ["O", 0.1796, 0.7026, 0.6235], ["O", 0.606, 0.8732, 0.2293], ["Ga", 0.564, 0.7539, 0.4704], ["O", 0.6668, 0.9418, 0.4938], ["Ga", 0.2185, 0.3411, 0.27], ["O", 0.9099, 0.8673, 0.7493], ["O", 0.6333, 0.569, 0.6151], ["Ga", 0.9761, 0.5747, 0.4933], ["Ga", 0.2486, 0.1775, 0.7238], ["Ga", 0.5442, 0.3743, 0.6042], ["Ga", 0.2821, 0.4516, 0.43], ["Ga", 0.6921, 0.2921, 0.5037], ["Ga", 0.4815, 0.1123, 0.6801], ["O", 0.3685, 0.9045, 0.5187], ["N", 0.0947, 0.3187, 0.5097], ["Ga", 0.4498, 0.526, 0.738], ["Ga", 0.7542, 0.2621, 0.6249], ["Ga", 0.5145, 0.2699, 0.7933], ["O", 0.9228, 0.7129, 0.6676], ["O", 0.3494, 0.0248, 0.6264], ["Ga", 0.2983, 0.9435, 0.7837], ["O", 0.7278, 0.0994, 0.8814], ["N", 0.9328, 0.0404, 0.8448], ["O", 0.6874, 0.8, 0.4134], ["O", 0.1393, 0.5401, 0.7199], ["Ga", 0.5852, 0.8649, 0.6679], ["N", 0.1165, 0.3713, 0.6208], ["O", 0.1236, 0.8959, 0.8127], ["O", 0.432, 0.4922, 0.3865], ["Ga", 0.9772, 0.3167, 0.4527], ["N", 0.8765, 0.1415, 0.4222], ["H", 0.7052, 0.2062, 0.2024], ["H", 0.0829, 0.2156, 0.1987], ["H", 0.6797, 0.9473, 0.2087], ["H", 0.8684, 0.2437, 0.212], ["H", 0.243, 0.728, 0.8464], ["H", 0.6985, 0.0552, 0.9157], ["H", 0.8891, 0.0467, 0.8794], ["H", 0.4007, 0.1511, 0.8762]]}, "structure_after_r2scan": {"lattice_angstrom": [[10.97, 0.0, 0.0], [-5.485, 9.5, 0.0], [0.0, 0.0, 25.207]], "sites_fractional": [["W", 0.0946, 0.7058, 0.0483], ["S", 0.7611, 0.3724, 0.9858], ["S", 0.7629, 0.3748, 0.1103], ["W", 0.2619, 0.0392, 0.0487], ["S", 0.9286, 0.7065, 0.9858], ["S", 0.9279, 0.7057, 0.1107], ["W", 0.096, 0.2063, 0.0478], ["S", 0.7617, 0.8725, 0.9859], ["S", 0.7612, 0.8724, 0.1107], ["W", 0.2617, 0.5393, 0.0478], ["S", 0.929, 0.2063, 0.9859], ["S", 0.929, 0.2059, 0.1097], ["W", 0.4266, 0.8712, 0.049], ["S", 0.0948, 0.5396, 0.9856], ["S", 0.0951, 0.5388, 0.1105], ["W", 0.4291, 0.3732, 0.0479], ["S", 0.0946, 0.0377, 0.9863], ["S", 0.0948, 0.0398, 0.1107], ["W", 0.5948, 0.7062, 0.0482], ["S", 0.2626, 0.3729, 0.9853], ["S", 0.2632, 0.3735, 0.1096], ["W", 0.7616, 0.0389, 0.0483], ["S", 0.4283, 0.7067, 0.9858], ["S", 0.4276, 0.7046, 0.1108], ["W", 0.5953, 0.2071, 0.049], ["S", 0.2614, 0.8726, 0.9862], ["S", 0.2604, 0.8719, 0.1111], ["W", 0.7619, 0.54, 0.048], ["S", 0.4292, 0.2057, 0.9868], ["S", 0.4283, 0.207, 0.1111], ["W", 0.9278, 0.8723, 0.0485], ["S", 0.5953, 0.54, 0.9856], ["S", 0.5953, 0.5398, 0.1104], ["W", 0.9285, 0.373, 0.048], ["S", 0.5916, 0.0386, 0.9877], ["S", 0.5947, 0.0389, 0.1108], ["Ga", 0.1926, 0.4714, 0.5533], ["O", 0.1874, 0.2289, 0.4194], ["O", 0.6824, 0.5183, 0.4414], ["Ga", 0.6781, 0.9958, 0.5609], ["O", 0.9977, 0.5457, 0.2839], ["O", 0.7056, 0.3952, 0.8078], ["N", 0.7642, 0.8468, 0.6595], ["O", 0.9189, 0.8676, 0.4814], ["O", 0.5508, 0.2042, 0.4594], ["Ga", 0.2574, 0.7041, 0.6933], ["Ga", 0.2879, 0.7369, 0.47], ["Ga", 0.214, 0.2064, 0.4932], ["O", 0.9221, 0.3213, 0.3304], ["Ga", 0.8453, 0.3807, 0.7715], ["Ga", 0.747, 0.5757, 0.7956], ["Ga", 0.754, 0.6726, 0.6726], ["Ga", 0.8288, 0.3702, 0.2736], ["Ga", 0.7258, 0.6476, 0.3849], ["Ga", 0.4441, 0.5678, 0.3232], ["O", 0.9842, 0.3515, 0.7963], ["Ga", 0.7222, 0.5732, 0.5152], ["N", 0.8768, 0.381, 0.4749], ["O", 0.2066, 0.8238, 0.7248], ["O", 0.1695, 0.648, 0.8279], ["Ga", 0.2973, 0.854, 0.5849], ["Ga", 0.4852, 0.793, 0.7827], ["O", 0.9332, 0.1147, 0.7347], ["Ga", 0.0197, 0.2023, 0.8042], ["O", 0.2692, 0.1533, 0.8834], ["O", 0.0932, 0.9461, 0.3694], ["O", 0.6546, 0.1541, 0.5621], ["O", 0.1587, 0.1542, 0.3057], ["O", 0.8932, 0.6678, 0.358], ["Ga", 0.9334, 0.9709, 0.6936], ["Ga", 0.232, 0.1362, 0.3705], ["O", 0.2433, 0.044, 0.4807], ["Ga", 0.998, 0.9695, 0.306], ["Ga", 0.5448, 0.653, 0.5928], ["O", 0.639, 0.0517, 0.6741], ["O", 0.6426, 0.3154, 0.3063], ["O", 0.1782, 0.6948, 0.3589], ["O", 0.4813, 0.7588, 0.3271], ["O", 0.4626, 0.389, 0.802], ["O", 0.6431, 0.3912, 0.5407], ["O", 0.6411, 0.6141, 0.319], ["Ga", 0.0935, 0.4954, 0.339], ["Ga", 0.3168, 0.4102, 0.6388], ["Ga", 0.3058, 0.3044, 0.842], ["O", 0.7428, 0.7023, 0.8385], ["O", 0.5107, 0.1732, 0.8613], ["O", 0.6343, 0.6732, 0.5263], ["O", 0.425, 0.423, 0.2692], ["N", 0.7938, 0.2268, 0.2258], ["Ga", 0.0281, 0.7639, 0.7485], ["O", 0.1639, 0.6096, 0.5232], ["Ga", 0.2213, 0.0649, 0.6102], ["Ga", 0.0725, 0.7724, 0.3849], ["O", 0.8537, 0.2989, 0.7008], ["N", 0.4042, 0.1187, 0.7437], ["O", 0.1173, 0.0966, 0.5591], ["O", 0.6867, 0.1696, 0.7824], ["Ga", 0.4018, 0.0291, 0.4671], ["Ga", 0.84, 0.1416, 0.3555], ["Ga", 0.5032, 0.3502, 0.4303], ["O", 0.3726, 0.9773, 0.3114], ["O", 0.1102, 0.2859, 0.2149], ["Ga", 0.7584, 0.0992, 0.7343], ["Ga", 0.3652, 0.8321, 0.3473], ["O", 0.3647, 0.2682, 0.614], ["Ga", 0.1177, 0.0208, 0.8455], ["O", 0.8393, 0.9875, 0.317], ["Ga", 0.077, 0.8839, 0.5062], ["Ga", 0.6455, 0.9131, 0.2969], ["N", 0.4322, 0.8959, 0.8242], ["O", 0.908, 0.6378, 0.5406], ["O", 0.6799, 0.9015, 0.7697], ["Ga", 0.5923, 0.0603, 0.8443], ["O", 0.6466, 0.0608, 0.3385], ["O", 0.1334, 0.4553, 0.4127], ["Ga", 0.1809, 0.5057, 0.7987], ["O", 0.8453, 0.1194, 0.5997], ["O", 0.3914, 0.3662, 0.4822], ["Ga", 0.0266, 0.1994, 0.5756], ["O", 0.6531, 0.571, 0.7322], ["Ga", 0.9196, 0.6617, 0.279], ["Ga", 0.839, 0.9583, 0.4498], ["O", 0.4578, 0.5982, 0.6676], ["Ga", 0.8113, 0.8692, 0.8057], ["O", 0.9839, 0.84, 0.2601], ["Ga", 0.9914, 0.6442, 0.6094], ["O", 0.1262, 0.0538, 0.674], ["Ga", 0.5253, 0.1383, 0.3314], ["O", 0.1818, 0.3646, 0.8418], ["Ga", 0.031, 0.407, 0.6691], ["O", 0.3857, 0.6408, 0.4605], ["O", 0.2428, 0.4786, 0.3096], ["O", 0.1721, 0.1592, 0.7872], ["O", 0.62, 0.2792, 0.6527], ["O", 0.1314, 0.8663, 0.5749], ["O", 0.4425, 0.8161, 0.7101], ["O", 0.3709, 0.5154, 0.5717], ["O", 0.9129, 0.5831, 0.768], ["Ga", 0.6051, 0.4534, 0.2785], ["O", 0.5417, 0.831, 0.5964], ["O", 0.3186, 0.3503, 0.709], ["O", 0.9262, 0.446, 0.6155], ["O", 0.096, 0.7443, 0.458], ["O", 0.3787, 0.8874, 0.4203], ["O", 0.4237, 0.207, 0.3765], ["O", 0.3923, 0.5995, 0.7836], ["O", 0.7696, 0.5187, 0.2422], ["O", 0.1936, 0.6908, 0.6243], ["O", 0.6219, 0.9042, 0.2269], ["Ga", 0.5748, 0.7412, 0.4712], ["O", 0.6779, 0.9288, 0.495], ["Ga", 0.2265, 0.3259, 0.2705], ["O", 0.9238, 0.8553, 0.7506], ["O", 0.6456, 0.5576, 0.6159], ["Ga", 0.9874, 0.562, 0.4935], ["Ga", 0.2617, 0.1668, 0.725], ["Ga", 0.557, 0.3631, 0.6054], ["Ga", 0.2922, 0.4382, 0.4307], ["Ga", 0.7028, 0.2797, 0.5049], ["Ga", 0.4949, 0.1011, 0.6814], ["O", 0.3801, 0.8919, 0.5198], ["N", 0.1057, 0.3047, 0.5107], ["Ga", 0.4629, 0.5146, 0.7388], ["Ga", 0.7674, 0.2514, 0.6258], ["Ga", 0.5264, 0.2587, 0.7948], ["O", 0.9363, 0.7016, 0.668], ["O", 0.3624, 0.0136, 0.6275], ["Ga", 0.3124, 0.9324, 0.7841], ["O", 0.7411, 0.0796, 0.8805], ["N", 0.9473, 0.0286, 0.8459], ["O", 0.699, 0.7874, 0.4144], ["O", 0.1528, 0.5274, 0.7203], ["Ga", 0.5975, 0.8517, 0.6688], ["N", 0.1283, 0.3584, 0.6216], ["O", 0.1381, 0.8862, 0.8131], ["O", 0.4427, 0.4811, 0.3875], ["Ga", 0.988, 0.3026, 0.4537], ["N", 0.8871, 0.128, 0.4231], ["H", 0.7469, 0.2358, 0.1925], ["H", 0.0917, 0.1992, 0.1982], ["H", 0.6771, 0.0017, 0.2153], ["H", 0.8893, 0.241, 0.2145], ["H", 0.2518, 0.7139, 0.8478], ["H", 0.7192, 0.058, 0.9176], ["H", 0.9025, 0.0325, 0.8807], ["H", 0.4178, 0.1411, 0.8783]]}, "definitions": "The barrier for holes is the channel's valence edge less the insulator's, and that for electrons is the insulator's conduction edge less the channel's. By our own rule, the glass's valence edge passes over one filled level for every 20 anions, which in oxides usually puts it 0.2 to 0.7 eV under the highest, and with nitrogen can put it further. Its conduction edge passes over up to as many empty levels that are spread over fewer than ten atoms.", "run_times": ["r²SCAN and HSE06 on the channel in our DFT code, 2 runs (3 to 12 atoms): 22 to 28 s each on 16 vCPUs (AMD EPYC, Intel Xeon).", "melt, quench and vibrations of the glass with PET-MAD, 6 runs (124 atoms): 2,705 to 3,780 s each on 4 vCPUs (AMD EPYC).", "r²SCAN relaxation of the glass in our DFT code, 6 runs (124 atoms): 162 to 2,187 s each on 16 vCPUs (AMD EPYC, Intel Xeon).", "levels of the glass in our DFT code, once with HSE06 and twice with dielectric-dependent PBE0, 6 runs (124 atoms): 413 to 1,172 s each on 16 vCPUs (AMD EPYC, Intel Xeon).", "melt and quench of the film with PET-MAD, 16 runs (150 atoms): 1,989 to 5,674 s each on 4 vCPUs (AMD EPYC).", "relaxation of the sheet on the film with PET-MAD and D3, 16 runs (186 atoms): 515 to 1,269 s each on 4 vCPUs (AMD EPYC).", "r²SCAN+rVV10 relaxation of the stack in our DFT code, 16 runs (186 atoms): 65 to 136 s each on 16 vCPUs (AMD EPYC, Intel Xeon)."]}